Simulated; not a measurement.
{"formula": "Dy2O3", "space_group": "Ia-3", "property": "point defect", "of": {"defect": "interstitial Co"}, "method": {"name": "HSE06 supercell at one k-point, with the atoms relaxed from where r²SCAN left them after a search in PBEsol, and corrected for its size, with r²SCAN's changes of energy in a larger supercell of 160 atoms", "program": "VASP 6.6.1, with our DFT code for the band gap and the permittivities, and pydefect 0.10.1 for the correction", "known_error": "Twelve levels of V to Ni in five semiconductors, none an oxide or halide, lay 0.2 eV too near the valence band on average and up to 0.75; those tests had no larger supercell and no relaxation in the hybrid. This method failed a later check on impurities of many sorts, though it would have passed without the cases in Ge. It missed 11 of 52 measured levels, and we allowed at most a fifth. With each missed one put at a band edge, it was off by 17% of the gap on average, and a guess of mid-gap by 24%. That leaves out 54 more, which it hadn't settled or hadn't been run for. Of the 33 in hosts other than Ge it missed 2, and was off by 9%, against that guess's 24%."}, "notes": ["Where Co has a partly filled d or f shell, its levels are less sure, since its starting structures and spins come from semilocal functionals, and a hybrid too can misplace such a shell.", "Only its likeliest places were calculated, so a lower one may have been missed. Only the nearest neighbours are listed, so longer bonds may be left out.", "The remaining notes are on the crystal's structure and ground state.", "Dy is calculated as trivalent, with its 4f electrons held in the core, so their moment and levels are left out. Its PAW file is pslibrary's, regenerated with an added f projector that was set by agreement with VASP.", "The gap in r²SCAN is usually too narrow, but the 4f levels that are left out, above all Pr's and Tb's, can really lie inside a wide gap, and make the real one narrower still."], "caution": "Some of these results are doubtful; see the notes after them.", "values": {"host_band_gap_eV": 5.48, "stable_charges": [3, 2, 1, 0, -1], "transition_levels": [{"charges": "+3/+2", "above_valence_band_eV": 0.7, "below_conduction_band_eV": 4.78}, {"charges": "+2/+1", "above_valence_band_eV": 3.06, "below_conduction_band_eV": 2.42}, {"charges": "+1/0", "above_valence_band_eV": 4.55, "below_conduction_band_eV": 0.93}, {"charges": "0/-1", "above_valence_band_eV": 4.98, "below_conduction_band_eV": 0.5}], "capture_of_a_carrier": {"charge_before": 1, "captures": "hole", "zero_phonon_line_eV": 3.06, "relaxation_energy_eV": 1.5, "mean_phonon_energy_meV": null, "huang_rhys_factor": null, "classical_barrier_to_nonradiative_capture_eV": null, "emission_peak_if_radiative_eV": 1.56, "emission_width_at_300_K_eV": 0.73}}, "structure": {"cell": {"a": 10.598}, "sites": [["Dy", "8a", 0, 0, 0], ["Dy", "24d", 0.2825, 0, 0.25], ["O", "48e", 0.0986, 0.141, 0.6295]], "relaxed_in": "r²SCAN", "starting_structure": "a calculated one from the Materials Project"}, "ground_state": {"method": "r²SCAN", "program": "our DFT code", "energy_above_hull_meV_per_atom": 0, "magnetic_order_without_4f_moments": "none"}, "notes_on_the_results": {"notes": ["Charges from +4 to −1 were calculated, in a supercell of 80 atoms whose images lie 10.6 Å apart. There, at one mean-value k-point, away from Γ, VASP relaxed 30 defect structures with PBEsol, and then, with r²SCAN, the best at each charge that the defect held. A relaxation stops, often at its first step in the second functional, once it is predicted to gain under 4 meV more in the first or 8 meV in the second, and that gain is counted. One that runs out of steps may have up to 50 meV left. The size correction (after Kumagai and Oba) uses a static permittivity of 12.8.", "VASP then relaxed the perfect cell and six of the defect's structures in HSE06, on the same lattice. The perfect cell's atoms moved by up to 0.01 Å, which gained 0.01 eV, and the defect's structures were given the same moves beforehand. The valence-band top is the perfect cell's highest level, moved by r²SCAN's step from its k-point to the true top, and the gap of 5.5 eV is HSE06's by our DFT code. The 4f electrons of Dy are held in the core, so any band edge, level or trapping that they would bring is left out.", "With r²SCAN, VASP also relaxed the states that are stable or nearly so in a larger supercell, of 160 atoms whose images lie 15.0 Å apart, and corrected them likewise. That changed their energies by +0.22 eV at +4, +0.10 eV at +3, +0.04 eV at +2, 0.00 eV at +1, −0.02 eV at 0 and −0.02 eV at −1. HSE06 wasn't run in that cell, and its energies at those charges are given the same changes. A still larger cell might move a level by up to as much again, either way.", "As the Fermi level rises through the gap, the defect's charge goes from +3 to +2, then +1, then 0, then −1. (+3/+2) lies 0.70 eV above the valence-band top and 4.78 eV below the conduction-band bottom. (+2/+1) lies 3.06 eV above the valence-band top and 2.42 eV below the conduction-band bottom. (+1/0) lies 4.55 eV above the valence-band top and 0.93 eV below the conduction-band bottom. (0/−1) lies 4.98 eV above the valence-band top and 0.50 eV below the conduction-band bottom.", "Counting from the valence-band top, the study from r²SCAN's energies, in the same gap, has (+4/+3) at 0.13 eV; (+3/+2) at 1.22 eV; (+2/+1) at 2.78 eV; (+1/0) at 4.20 eV; (0/−1) at 4.56 eV.", "At a charge of +3, it has 6 O at 2.00 Å. At a charge of +2, with three unpaired electrons and 86% of the atoms' spin on one Co, it has 6 O at 2.17 Å. At a charge of +1, with two unpaired electrons and 91% of the atoms' spin on one Co, it has 3 O at 1.91 to 2.01 Å. At a charge of 0, with one unpaired electron and 89% of the atoms' spin on one Co, it has 2 O at 1.82 Å. At a charge of −1, it has 2 O at 1.84 Å.", "The defect's own relaxation in HSE06 gained 0.03 eV at +4, 0.03 eV at +3, 0.01 eV at +2, 0.02 eV at +1, 0.01 eV at 0 and 0.03 eV at −1.", "At a charge of +1 the defect can capture a hole from the valence-band top, which frees 3.06 eV. The atoms then rearrange, by 30.1 amu^½ Å in mass-weighted distance, and give 1.50 eV to phonons, so the emission peaks at 1.56 eV. Of that relaxation, 0.40 eV is the correction for the cell's size, mostly for the ions' polarisation beyond it. The motion and its forces are only those within the cell. An atom moves by 1.5 Å or more, so that distance is too long if a like site lies nearer. By the forces that set off that motion, the phonons' mean energy is 45 meV, and so the Huang–Rhys factor is 33. That makes the band 0.61 eV wide at half its height in the cold, and 0.73 eV at 300 K. The two states' parabolas cross 0.41 eV up, which is the classical barrier to capture without light. Any error in HSE06's gap passes into these energies. One pair of parabolas doesn't describe so long a move, so the phonons' energy, the Huang–Rhys factor and the barrier can't be trusted. This isn't the light of a transition within Co's own d or f shells, which wasn't calculated. In our one test, HSE06 put the emission of C in GaN 0.6 eV too low.", "HSE06 often makes so wide a gap too narrow, by a few tenths of an eV or, in the widest, by over 2 eV, so levels may lie further from one edge or both than is given, and one just inside the true gap may be missed.", "The functionals r²SCAN and HSE06 agree that this defect can turn positive (a donor level) or negative (an acceptor level), but not on its charges: in r²SCAN it is stable at a charge of +4, +3, +2, +1, 0 and −1; in HSE06 at +3, +2, +1, 0 and −1. A level counts here however deep it is, and needn't dope the crystal. The defect has no settled list of charges in DD-RSH-CAM. Of the levels that can be compared, (+3/+2) differs most: r²SCAN and HSE06 put it 22% and 13% of the way up their gaps, and differ by 9% of the gap. Levels that aren't settled in DD-RSH-CAM are left out of this comparison, and the functionals may differ more on those. These results aren't independent: each hybrid starts from r²SCAN's structures and spins and tries no other charge, and r²SCAN takes HSE06's band edges.", "Across a series of dopants between the atoms in this crystal, r²SCAN, HSE06 and DD-RSH-CAM mostly agree on the trend of the levels that all three give as values. Among 8 dopants, 32 pairs of those levels have the same charges and lie at least 5% of the gap apart in some functional, and all three put 27 of these pairs in the same order. That leaves out any level that one of them doesn't settle, on which they may agree less. On whether a dopant can turn positive, negative, both or neither anywhere in the gap, they agree for 7 of the 7 whose stable charges all three give.", "The remaining notes are on the crystal's structure and ground state.", "Only estimates put some other structures of this formula higher, so one may still be lower. They rest partly on a stored DFT result in VASP's r²SCAN+rVV10, shifted by a fit to the scale of our DFT code's r²SCAN, and partly on a structure that a learned potential relaxed, and DFT didn't."]}, "run_times": {"this_property": ["Our DFT code, r²SCAN single point (40 atoms, 3×3×3 k-mesh): 10 s on 4 vCPUs (AMD EPYC).", "Our DFT code, HSE06 single point with band energies (40 atoms, 2×2×2 k-mesh, bands at 2 k-points): 2.6 min on 16 vCPUs (AMD EPYC).", "Our DFT code, r²SCAN single point with band energies (40 atoms, 32 k-points, bands at 4 k-points): 18 s on 4 vCPUs (AMD EPYC).", "Our DFT code, r²SCAN DFPT Γ-point phonons, permittivity and Born charges with their ground state (40 atoms, 3×3×3 k-mesh): 9.3 min on 16 vCPUs (AMD EPYC).", "pydefect, finite-size charge corrections, 47 runs: 2 to 4 s each on 4 vCPUs, summing to 1.8 min.", "Its runs, timed or not, include those on the perfect crystal, and the semilocal search for the defect's structures."]}}